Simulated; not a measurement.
{"formula": "C13H17N3O", "space_group": "P2_1", "property": "Bader charges", "method": {"name": "r²SCAN+rVV10, with Bader's analysis of the density", "program": "our DFT code", "known_error": "In our tests on over 100 crystals, our DFT code's and VASP's mean charges of an element differed by 0.01 e in the median, and by about 0.3 e at most, in perchlorates, where our DFT code's match a calculation with all the electrons."}, "notes": ["Sites are numbered by element in the order of the structure's list, and are given only where an element's atoms differ by 0.05 e or more.", "A Bader charge is not an oxidation state: in a salt it's usually smaller, and in an alloy it also counts how the atoms share the space.", "Our own script averages the atoms' charges, and gives any maximum of the density on a bond between two like atoms of a non-metal or metalloid to those atoms.", "The remaining notes are on the crystal's structure and ground state.", "In a crystal of molecules, the gap in r²SCAN+rVV10 was typically 35 to 45% narrower than by G₀W₀ in our tests."], "values": {"mean_charges_e": {"C": 0.31, "H": 0.04, "O": -1.12, "N": -1.23}, "charges_of_unlike_sites_e": {"C1": -0.05, "C2": 0.43, "C3": 1.07, "C4": -0.04, "C5": 0.35, "C6": 0.5, "C7": -0.06, "C8": 0.36, "C9": -0.03, "C10": 0.37, "C11": 0.35, "C12": 0.34, "C13": 0.5, "H1": 0.05, "H2": 0.0, "H3": 0.13, "H4": 0.04, "H5": 0.05, "H6": 0.0, "H7": 0.06, "H8": -0.01, "H9": 0.03, "H10": 0.02, "H11": 0.03, "H12": 0.05, "H13": 0.06, "H14": 0.04, "H15": 0.11, "H16": 0.04, "H17": 0.0, "N1": -1.34, "N2": -1.26, "N3": -1.08}, "mean_basin_volumes_Å3": {"C": 9.0, "H": 6.6, "O": 13.7, "N": 13.2}}, "structure": {"cell": {"a": 6.316, "b": 8.515, "c": 10.793, "beta": 93.47}, "sites": [["C", "2a", 0.0432, 0.0036, 0.3395], ["C", "2a", 0.1066, 0.3967, 0.8504], ["C", "2a", 0.14, 0.3058, 0.0348], ["C", "2a", 0.1345, 0.4513, 0.7305], ["C", "2a", 0.0994, 0.8908, 0.1055], ["C", "2a", 0.2439, 0.5613, 0.3507], ["C", "2a", 0.246, 1, 0.2927], ["C", "2a", 0.237, 0.8006, 0.9016], ["C", "2a", 0.2787, 0.942, 0.1751], ["C", "2a", 0.3224, 0.9545, 0.8531], ["C", "2a", 0.4039, 0.5768, 0.2526], ["C", "2a", 0.3882, 0.8765, 0.6431], ["C", "2a", 0.4426, 0.3648, 0.45], ["H", "2a", 0.0236, 0.0481, 0.4322], ["H", "2a", 0.122, 0.4744, 0.321], ["H", "2a", 0.2043, 0.2614, 0.1232], ["H", "2a", 0.167, 0.674, 0.3658], ["H", "2a", 0.1663, 0.7279, 0.827], ["H", "2a", 0.1891, 0.0271, 0.8142], ["H", "2a", 0.2896, 0.4549, 0.693], ["H", "2a", 0.2639, 0.959, 0.6067], ["H", "2a", 0.3222, 0.608, 0.1637], ["H", "2a", 0.3214, 0.2788, 0.4187], ["H", "2a", 0.3147, 0.7613, 0.6528], ["H", "2a", 0.3803, 0.043, 0.3502], ["H", "2a", 0.3664, 0.7344, 0.949], ["H", "2a", 0.3967, 0.0206, 0.9308], ["H", "2a", 0.4351, 0.9345, 0.1393], ["H", "2a", 0.5123, 0.3283, 0.5401], ["H", "2a", 0.5148, 0.6736, 0.2783], ["O", "2a", 0.3436, 0.5131, 0.4663], ["N", "2a", 0.0728, 0.8289, 0.9876], ["N", "2a", 0.2533, 0.344, 0.9413], ["N", "2a", 0.4812, 0.9301, 0.763]], "relaxed_in": "r²SCAN+rVV10", "starting_structure": "a measured one from the Crystallography Open Database"}, "ground_state": {"method": "r²SCAN+rVV10", "program": "our DFT code", "energy_above_hull_meV_per_atom": 177, "magnetic_order": "none"}, "notes_on_the_results": {"notes": ["The basins leave out 2% of the cell, where the density is under 0.001 electrons per bohr³.", "The remaining notes are on the crystal's structure and ground state.", "Its volume ends 6% smaller than in the measured structure from which it began. The calculation leaves out thermal and zero-point expansion."]}, "run_times": {"this_property": ["Our DFT code, r²SCAN+rVV10 single point with Bader charges (68 atoms, 72 k-points): 48 s on 16 vCPUs (Intel Xeon)."]}}